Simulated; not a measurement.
{"step": "CH3CH2C* → CH3CHC* + H*", "face": "D0₂₃-ZrAl₃(110)", "about": "Part of a network of reactions for the thermal atomic layer deposition of ZrAl3 on itself. The slab was cut from the crystal at rev-vdW-DF2's lattice (a = 4.007, c = 17.296 Å), and is 8.6 Å thick, with its lowest 57% of atoms held and Al outermost. In rev-vdW-DF2 it had the lowest surface energy of 26 endings of 5 low-index faces that aren't polar, each in its smallest cell, at chemical potentials midway between those of the film's equilibria with its two neighbouring solids. In rev-vdW-DF2's tests of this slab with Cl, CO and an adatom, a finer k-mesh than the energies' moved an energy of adsorption by up to 0.03 eV (1.9%), a wider cell (where the site was the same) by 0.01 eV (0.7%), and more held layers by 0.05 eV (3.6%), where the percentages are of those energies' mean size. The film is taken to be this form of the crystal, though it may grow in another, or be amorphous.", "method": "Plane-wave PAW DFT in our DFT code. rev-vdW-DF2 made the structures and vibrations, from starts that learned potentials proposed, and r²SCAN+rVV10, optB88-vdW and RPBE are single points on those structures. optB88-vdW is close kin to rev-vdW-DF2, so their agreement shows little, and RPBE has no dispersion, so it binds large fragments too weakly. A star marks what is adsorbed. Each fragment is alone in its cell on a clean face, where a film that grows is crowded and rough. Energies are electronic, with no zero-point energy unless they say so. The slab is Al66Zr18, with its lowest 48 atoms held, in a cell of 1.47 nm² by 25 Å, with a dipole correction. Its k-mesh is 2×2 shifted for structures and 3×3 shifted for energies, which are extrapolated from a Gaussian smearing of 0.2 eV. Each energy had a search for lower electronic states. rev-vdW-DF2's also tested for a magnet, and the other methods have spin only where it found one. Wavenumbers are with the slab held still, so by the reduced mass the stretch of a bond to one of its atoms is too low, by up to about half where that atom is much the lighter. Reactants and products are each at their lowest found, and apart, from runs that aren't among those timed here. Atoms count as bonded within 1.22 times the sum of their covalent radii plus 0.1 Å, and hollows of different stacking aren't told apart.", "search": "The learned potential PET-MAD began 18 scans and 40 guesses with the bonds half made, and refined the lowest, which it also tried at 24 other places. Another learned potential climbed from 32 copies of the lowest tops. DFT tried 2 of the lowest paths, and a lower one may exist. Moves between sites and conformers are taken to be faster than the step. One calculator jumped between all these structures, which is the likely cause of any warning on its trajectory's energy.", "known_errors": ["Against 15 barriers of small molecules on Ru, Rh, Ir and NiAl, derived from measurements (three are those of functionals that match molecular beams, one of them RPBE), the mean absolute error was 0.41 eV (46% of the mean size) in rev-vdW-DF2, 0.50 (55%) in r²SCAN+rVV10, 0.35 (39%) in optB88-vdW and 0.16 (18%) in RPBE. On average rev-vdW-DF2 put the 7 from the gas 0.56 eV (77%) too low, the 5 splittings on the surface 0.29 eV (31%) too low and the 3 recombinations 0.28 eV (22%) too high. In rev-vdW-DF2, 29 differences between them of over 0.2 eV (0.87 on average) were 58% off, and 86% had the right sign. So rev-vdW-DF2 missed our pass mark (0.2 eV and 25%, with differences under 50% off and 85% right in sign). RPBE met it. Trends between faces are barely tested. No measured case had a halogen, a precursor or a large ligand, or was on Mo or a silicide.", "A random 162 steps were searched again on PET-MAD alone, about three times as hard and from another seed. In rev-vdW-DF2 its top was over 0.1 eV lower (about 14% of a typical barrier) in 24, and that much higher in 11. Only 10 of the lower ones were converged saddles that lead to the products, and those were at most 0.5 eV lower.", "As a test of the program alone, VASP made r²SCAN+rVV10 single points on the same structures for 1099 steps of smaller fragments without spin. Its barriers differed from our DFT code's by a mean 0.004 eV (0.6% of their mean size), and by at most 0.03."], "outcome": "The top is a saddle that was converged on DFT's forces, with a negative curvature along its mode. DFT relaxations from its two sides gave the structures before and after it. Those could stop at 0.05 eV/Å, so either may be a shelf and no true minimum.", "top_above_the_reactants_eV": {"rev-vdW-DF2": 0.5, "r²SCAN+rVV10": 0.61, "optB88-vdW": 0.55, "RPBE": 0.75, "range": "0.25 eV, 41% of their mean size (0.11 eV without RPBE)"}, "reaction_energy_eV": {"rev-vdW-DF2": 0.04, "r²SCAN+rVV10": 0.15, "optB88-vdW": 0.05, "RPBE": 0.23, "range": "0.19 eV, 162% of their mean size (0.11 eV without RPBE)", "signs": "agree"}, "rates": {"about": "By transition-state theory, at kT/h over the highest in free energy of the top and the two sides, with no tunnelling, diffusion or count of equivalent paths. Where two fragments meet, a constant is per site, and is to be multiplied by both coverages. The adsorbate's atoms vibrate harmonically on a rigid slab, with imaginary modes and those under 50 cm⁻¹ raised to that, which understates the entropy of what is loosely bound.", "°C": [200, 300, 400], "forward": {"rev-vdW-DF2_zero_point_change_to_the_top_eV": -0.16, "rev-vdW-DF2_prefactor_over_the_top_at_300_°C_per_s": "1.0e+12", "log10_rate_constant_per_s": {"rev-vdW-DF2": [8.4, 9.1, 9.5], "r²SCAN+rVV10": [7.2, 8.1, 8.7], "optB88-vdW": [7.8, 8.6, 9.2], "RPBE": [5.8, 6.9, 7.7], "range": [2.6, 2.2, 1.8], "range_without_RPBE": [1.2, 1.0, 0.8]}}, "backward": {"rev-vdW-DF2_zero_point_change_to_the_top_eV": -0.01, "rev-vdW-DF2_prefactor_over_the_top_at_300_°C_per_s": "5.9e+12", "log10_rate_constant_per_s": {"rev-vdW-DF2": [7.9, 8.8, 9.4], "r²SCAN+rVV10": [7.9, 8.8, 9.4], "optB88-vdW": [7.5, 8.5, 9.1], "RPBE": [7.3, 8.3, 9.0], "range": [0.6, 0.5, 0.4], "range_without_RPBE": [0.4, 0.3, 0.3]}}}, "in_rev-vdW-DF2": {"apart": {"CH3CH2C*": "C to 2 Al and 1 Zr", "CH3CHC*": "C to 2 Al and 1 Zr; C to 1 Zr", "H*": "H to 2 Al"}, "along_the_path": {"before": {"eV_against_the_top_on_the_structures_mesh": -0.12, "parting_C2–H3_Å": 1.21, "bonded": "C to 2 Al and 1 Zr; C to 1 Zr; H to 1 Zr"}, "top": {"eV_against_the_top_on_the_structures_mesh": 0.0, "parting_C2–H3_Å": 1.6, "bonded": "C to 2 Al and 1 Zr; C to 1 Zr; H to 1 Al and 1 Zr"}, "after": {"eV_against_the_top_on_the_structures_mesh": -0.1, "parting_C2–H3_Å": 2.25, "bonded": "C to 2 Al and 1 Zr; H to 2 Al and 1 Zr"}}, "at_the_top": {"bonds_to_the_slab_Å": {"C1–Al(s)": [1.95, 1.95], "C1–Zr(s)": [2.48], "C2–Zr(s)": [2.81], "H3–Al(s)": [1.9], "H3–Zr(s)": [2.03]}, "own_bonds_Å": {"C1–C2": 1.4, "C2–H4": 1.11, "C2–C5": 1.51, "C5–H6": 1.1, "C5–H7": 1.1, "C5–H8": 1.1}, "bader_charge_e": -2.13, "bader_charges_e": {"C1": -1.57, "C2": -0.06, "H3": -0.53, "H4": 0.0, "C5": 0.02, "H6": -0.0, "H7": 0.02, "H8": -0.01}, "work_function_eV": {"clean": 4.21, "with_it": 4.03}, "d_band_centre_of_the_bonded_atoms_when_clean_eV": 1.24, "largest_move_of_a_slab_atom_Å": 0.27, "wavenumbers_cm-1": "563i 103 131 221 265 323 363 438 580 657 903 953 1055 1082 1251 1302 1342 1378 1415 1434 2887 2920 2987 2990", "structure_Å": "C1 0.00 0.00 0.62; C2 -0.79 0.79 1.47; H3 -1.92 1.43 0.54; H4 -0.39 1.77 1.80; C5 -1.77 0.19 2.46; H6 -2.32 -0.65 2.02; H7 -1.20 -0.19 3.33; H8 -2.49 0.94 2.84; Zr(s) -1.12 1.10 -1.30; Al(s) 1.66 0.63 -0.20; Al(s) -0.58 -1.69 -0.16; Al(s) -3.73 1.56 -0.03"}}, "run_times": ["a search for a fragment's poses with the learned potential PET-MAD (92 atoms): 793 s on 16 vCPUs (Intel Xeon).", "a search for a step's saddles with the learned potential PET-MAD (92 atoms): 726 s on 16 vCPUs (Intel Xeon).", "rev-vdW-DF2 search for a saddle and its ends in our DFT code, with the learned potential PET-MAD choosing the steps (92 atoms): 947 s on 16 vCPUs (AMD EPYC).", "rev-vdW-DF2 relaxation of a slab in our DFT code (84 atoms): 34 s on 16 vCPUs (Intel Xeon).", "rev-vdW-DF2 single point on a slab in our DFT code, with a search for lower electronic states, 3 runs (84 to 92 atoms): 63 to 402 s each on 16 vCPUs (AMD EPYC, Intel Xeon).", "r²SCAN+rVV10 single point on a slab in our DFT code, with a search for lower electronic states, 2 runs (84 to 92 atoms): 99 to 234 s each on 16 vCPUs (AMD EPYC, Intel Xeon).", "optB88-vdW single point on a slab in our DFT code, with a search for lower electronic states, 2 runs (84 to 92 atoms): 56 to 104 s each on 16 vCPUs (AMD EPYC, Intel Xeon).", "RPBE single point on a slab in our DFT code, with a search for lower electronic states, 2 runs (84 to 92 atoms): 29 to 31 s each on 16 vCPUs (AMD EPYC).", "searches for saddles and their ends with a learned potential, and not DFT (92 atoms): 14 s on one shared H100.", "rev-vdW-DF2 force constants of an adsorbate by finite differences in our DFT code, 2 runs (92 atoms): 299 to 619 s each on 16 vCPUs (AMD EPYC, Intel Xeon)."]}